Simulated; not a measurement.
{"formula": "TaAsO4", "space_group": "Pc", "property": "orbital make-up of the electronic states", "method": {"name": "r²SCAN, with Löwdin's projections of the states", "program": "our DFT code", "known_error": "In our tests on 61 crystals, our DFT code and VASP agreed within 0.05 eV on a centre and 1 point on a share nine times in ten, but another choice of orbitals often changes a share by 10 to 60% of itself, and typically moves a centre by 0.1 eV, or by 0.3 for an early metal's d and 0.7 for a metal's p."}, "notes": ["Our DFT code projects the states on free atoms' orbitals, made orthogonal by Löwdin's method, and our own script averages over energy, so counts and shares are approximate.", "A shell's centre is the mean energy of the middle 80% of its filled states, over all its element's atoms, and its marks are the means around their 10% and 90% points. Its count includes its share of the bonds, so a formally empty shell has one too.", "What a shell has below the lowest energy that is counted, as in the 2s bands of N, O and F, is left out, so its count can be short.", "Energies are from the valence-band top, and states are counted down to −12 eV, or −17 for As 4s. A shell may have gaps between its marks, so its centre is a mean and needn't be a level. Weight in a distant band can pull a mark far out, and the centre too.", "The shares of the highest filled and the lowest empty state are means over any states that are degenerate with them. Those within 0.3 eV can differ, since a flatter band nearby can outweigh that state.", "The rest of the states lies in shells that aren't named, such as most elements' outer s, or in no orbital, as between the atoms. Most metals' empty p shells aren't projected on, so their neighbours' counts and shares take in part of that weight.", "These states are calculated without spin–orbit coupling, which would split Ta 5d.", "The remaining notes are on the crystal's structure and ground state.", "In a wide-gap oxide of Ti, V, Nb, Ta, Mo or W, the gap in r²SCAN is typically 0 to 15% below the measured edge of absorption, by our tests."], "structure": {"cell": {"a": 5.088, "b": 5.487, "c": 5.664, "beta": 101.32}, "sites": [["Ta", "2a", 0, 0.1617, 0], ["As", "2a", 0.4491, 0.3128, 0.5868], ["O", "2a", 0.238, 0.1119, 0.7232], ["O", "2a", 0.2455, 0.4212, 0.109], ["O", "2a", 0.7094, 0.3632, 0.85], ["O", "2a", 0.8493, 0.1043, 0.2781]], "relaxed_in": "r²SCAN", "starting_structure": "a calculated one from the Materials Project"}, "values": {"filled_shells": {"Ta 5d": {"electrons_per_atom": 2.3, "centre_eV": -4.64, "lower_mark_eV": -6.9, "upper_mark_eV": -2.3}, "As 4s": {"electrons_per_atom": 1.4, "centre_eV": -6.75, "lower_mark_eV": -10.2, "upper_mark_eV": -0.5}, "As 4p": {"electrons_per_atom": 1.6, "centre_eV": -4.42, "lower_mark_eV": -6.5, "upper_mark_eV": -0.7}, "O 2p": {"electrons_per_atom": 4.9, "centre_eV": -3.62, "lower_mark_eV": -6.7, "upper_mark_eV": -1.5}}, "shares_within_0.3_eV_of_the_valence_band_top_percent": {"O 2p": 56, "As 4s": 22, "As 4p": 15, "Ta 5d": 4, "the rest": 3}, "shares_within_0.3_eV_of_the_conduction_band_bottom_percent": {"Ta 5d": 74, "As 4p": 11, "O 2p": 10, "the rest": 5}, "shares_of_the_highest_filled_state_percent": {"O 2p": 58, "As 4s": 21, "As 4p": 15, "Ta 5d": 3, "the rest": 2}, "shares_of_the_lowest_empty_state_percent": {"Ta 5d": 79, "As 4p": 11, "O 2p": 6, "the rest": 4}}, "ground_state": {"method": "r²SCAN", "program": "our DFT code", "energy_above_hull_meV_per_atom": 59, "magnetic_order": "none"}, "notes_on_the_results": {"notes": ["The remaining notes are on the crystal's structure and ground state.", "Another structure of this formula, one built by analogy with a form of BiTaO₄, in space group P-1, lies 35 meV per atom below the crystal."]}, "run_times": {"this_property": ["Our DFT code, r²SCAN single point with density of states (12 atoms, 5×5×5 k-mesh, 1,100-point k-mesh for the density of states): 36 s on 16 vCPUs (AMD EPYC)."]}}